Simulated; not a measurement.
{"formula": "SrReO2N", "space_group": "Pmma", "property": "band gap", "method": {"name": "HSE06, without phonons or spin–orbit coupling, but for the values that name the coupling", "program": "dft", "known_error": "In our tests HSE06 closed several narrow gaps, of up to 0.3 eV, and an optical one of 0.75 eV. A zero can also be false where the real crystal has a lower symmetry."}, "notes": ["The calculation keeps the crystal's symmetry, so it could miss a gap that needs orbitals or charges to order, or atoms to pair."], "values": {"band_gap_eV": 0.0, "band_gap_with_spin_orbit_eV": 0.0}, "structure": {"cell": {"a": 5.557, "b": 3.959, "c": 5.595}, "sites": [["Sr", "2e", 0.25, 0, 0.2206], ["Re", "2f", 0.25, 0.5, 0.7193], ["O", "2b", 0, 0.5, 0], ["O", "2e", 0.25, 0, 0.7595], ["N", "2d", 0, 0.5, 0.5]], "relaxed_in": "r²SCAN", "starting_structure": "a guess, made by putting other elements into another crystal's structure, and relaxing or resizing it with learned potentials"}, "ground_state": {"method": "r²SCAN", "program": "dft", "energy_above_hull_meV_per_atom": 0, "band_gap_eV": 0.0, "band_gap_with_spin_orbit_eV": 0.0, "magnetic_order": "none"}, "notes_on_the_results": {"notes": ["When HSE06 is made self-consistent with spin–orbit coupling, there is still no gap."]}, "run_times": {"this_property": ["HSE06 single point with band energies (10 atoms, 175 k-points, bands at 12 k-points): 26 s on 16 vCPUs (Intel Xeon).", "HSE06 single point (10 atoms, 175 k-points): 15 s on 16 vCPUs (AMD EPYC).", "r²SCAN+SOC single point with band energies (10 atoms, 210 k-points, with a search for the band edges over many further k-points): 11 s on 16 vCPUs (AMD EPYC).", "HSE06+SOC single point with band energies (10 atoms, 175 k-points, bands at 2 k-points): 2.1 min on 16 vCPUs (AMD EPYC).", "Together these used 47 vCPU-minutes."]}}